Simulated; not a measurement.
{"formula": "Fe2CuGe2", "space_group": "Pmma", "property": "shifts of the vibrations at Γ with pressure", "method": {"name": "harmonic modes at Γ, from force constants by displacements in r²SCAN, in cells with 2% less and more volume, with the shape and atoms relaxed, in the same magnetic order", "program": "The DFT code, with our own scripts for the modes and their slopes", "known_error": "In our only test on a metal, Sb, the slope was nearly twice the measured one, while in 14 insulators without moments, half of 62 measured slopes, all under 10 cm⁻¹ per GPa, were met within 0.4."}, "notes": ["A Grüneisen parameter is −d ln ν/d ln V, and a slope is that times the frequency over the bulk modulus, both at zero pressure and 0 K.", "In our tests, two codes' Grüneisen parameters differed by up to 0.15 for lines above 170 cm⁻¹, and mostly by up to 0.4 for those from 90 to 150, and none under 90 was compared. For a line near 90 cm⁻¹ that pressure softens fast, they were −5.9 and −4.4.", "In our tests on 20 non-magnetic metals in r²SCAN, 1.5 times the k-points along each axis changed the highest line's Grüneisen parameter by 3% or less in 18, and by 10 and 14% in the other two.", "The k-points can move a metal's low modes far: in our tests a denser mesh raised one by half in one metal, and made a large imaginary one real in another.", "The remaining notes are on the crystal's structure and ground state.", "r²SCAN puts the magnetic metals Cr, Fe and Co too low in energy beside many of their compounds, so one that has been made can seem unstable, most of all where that element is among its competing phases.", "r²SCAN can give a metal moments that are too large, or that the real one lacks, and can choose the wrong order."], "caution": "Some of these results are doubtful; see the notes after them.", "structure": {"cell": {"a": 4.918, "b": 3.97, "c": 6.92}, "sites": [["Fe", "2a", 0, 0, 0], ["Fe", "2e", 0.25, 0, 0.3447], ["Cu", "2d", 0, 0.5, 0.5], ["Ge", "2e", 0.25, 0, 0.6913], ["Ge", "2f", 0.25, 0.5, 0.1356]], "relaxed_in": "r²SCAN", "starting_structure": "a measured one from the Crystallography Open Database"}, "values": {"highest_mode_slope_cm-1_per_GPa": 4.6, "highest_mode_gruneisen_parameter": 1.58, "least_gruneisen_parameter_of_modes_from_50_cm-1": 1.0, "modes": [{"frequency_cm-1": 65, "symmetry": "B3u", "allowed_in": "infrared", "gruneisen_parameter": 2.1, "slope_cm-1_per_GPa": 1.1, "kinetic_energy_and_motion": "Cu 91%"}, {"frequency_cm-1": 98, "symmetry": "B3u", "allowed_in": "infrared", "gruneisen_parameter": 1.8, "slope_cm-1_per_GPa": 1.5, "kinetic_energy_and_motion": "Ge 46%, Cu 35%, Fe 19%"}, {"frequency_cm-1": 108, "symmetry": "B3g", "allowed_in": "Raman", "gruneisen_parameter": 1.7, "slope_cm-1_per_GPa": 1.6, "kinetic_energy_and_motion": "Ge 100%"}, {"frequency_cm-1": 109, "symmetry": "B2g", "allowed_in": "Raman", "gruneisen_parameter": 2.7, "slope_cm-1_per_GPa": 2.5, "kinetic_energy_and_motion": "Ge 61%, Fe 39%"}, {"frequency_cm-1": 117, "symmetry": "B2u", "allowed_in": "infrared", "gruneisen_parameter": 1.0, "slope_cm-1_per_GPa": 1.0, "kinetic_energy_and_motion": "Ge 49%, Fe 37%"}, {"frequency_cm-1": 125, "symmetry": "B1u", "allowed_in": "infrared", "gruneisen_parameter": 2.5, "slope_cm-1_per_GPa": 2.6, "kinetic_energy_and_motion": "Cu 80%"}, {"frequency_cm-1": 137, "symmetry": "B3u", "allowed_in": "infrared", "gruneisen_parameter": 1.8, "slope_cm-1_per_GPa": 2.1, "kinetic_energy_and_motion": "Cu 47%, Ge 38%, Fe 15%"}, {"frequency_cm-1": 137, "symmetry": "Ag", "allowed_in": "Raman", "gruneisen_parameter": 2.1, "slope_cm-1_per_GPa": 2.5, "kinetic_energy_and_motion": "Ge 89%"}, {"frequency_cm-1": 142, "symmetry": "B2g", "allowed_in": "Raman", "gruneisen_parameter": 2.2, "slope_cm-1_per_GPa": 2.7, "kinetic_energy_and_motion": "Ge 86%"}, {"frequency_cm-1": 144, "symmetry": "B2u", "allowed_in": "infrared", "gruneisen_parameter": 1.7, "slope_cm-1_per_GPa": 2.1, "kinetic_energy_and_motion": "Ge 46%, Fe 28%, Cu 25%"}, {"frequency_cm-1": 158, "symmetry": "Au", "allowed_in": "neither Raman nor infrared", "gruneisen_parameter": 3.2, "slope_cm-1_per_GPa": 4.3, "kinetic_energy_and_motion": "Fe 85%, Cu 15%; stretches Fe–Ge"}, {"frequency_cm-1": 162, "symmetry": "B3u", "allowed_in": "infrared", "gruneisen_parameter": 2.3, "slope_cm-1_per_GPa": 3.2, "kinetic_energy_and_motion": "Fe 76%, Ge 19%; stretches Fe–Ge"}, {"frequency_cm-1": 165, "symmetry": "Au", "allowed_in": "neither Raman nor infrared", "gruneisen_parameter": 2.5, "slope_cm-1_per_GPa": 3.5, "kinetic_energy_and_motion": "Cu 85%, Fe 15%"}, {"frequency_cm-1": 170, "symmetry": "B3g", "allowed_in": "Raman", "gruneisen_parameter": 2.03, "slope_cm-1_per_GPa": 2.9, "kinetic_energy_and_motion": "Ge 53%, Fe 47%"}, {"frequency_cm-1": 170, "symmetry": "B1u", "allowed_in": "infrared", "gruneisen_parameter": 1.35, "slope_cm-1_per_GPa": 2.0, "kinetic_energy_and_motion": "Ge 89%"}, {"frequency_cm-1": 200, "symmetry": "Ag", "allowed_in": "Raman", "gruneisen_parameter": 1.83, "slope_cm-1_per_GPa": 3.1, "kinetic_energy_and_motion": "Ge 77%, Fe 23%"}, {"frequency_cm-1": 217, "symmetry": "B3u", "allowed_in": "infrared", "gruneisen_parameter": 1.92, "slope_cm-1_per_GPa": 3.5, "kinetic_energy_and_motion": "Fe 81%, Ge 17%; stretches Fe–Ge"}, {"frequency_cm-1": 231, "symmetry": "B2u", "allowed_in": "infrared", "gruneisen_parameter": 2.09, "slope_cm-1_per_GPa": 4.1, "kinetic_energy_and_motion": "Fe 46%, Ge 28%, Cu 26%; stretches Fe–Ge"}, {"frequency_cm-1": 247, "symmetry": "B1u", "allowed_in": "infrared", "gruneisen_parameter": 1.81, "slope_cm-1_per_GPa": 3.8, "kinetic_energy_and_motion": "Cu 75%, Fe 17%"}, {"frequency_cm-1": 256, "symmetry": "B2g", "allowed_in": "Raman", "gruneisen_parameter": 2.14, "slope_cm-1_per_GPa": 4.7, "kinetic_energy_and_motion": "Ge 52%, Fe 48%; stretches Fe–Ge"}, {"frequency_cm-1": 258, "symmetry": "B3g", "allowed_in": "Raman", "gruneisen_parameter": 1.75, "slope_cm-1_per_GPa": 3.8, "kinetic_energy_and_motion": "Fe 53%, Ge 47%; stretches Fe–Ge"}, {"frequency_cm-1": 271, "symmetry": "B3u", "allowed_in": "infrared", "gruneisen_parameter": 2.28, "slope_cm-1_per_GPa": 5.2, "kinetic_energy_and_motion": "Fe 72%, Ge 28%; stretches Fe–Ge"}, {"frequency_cm-1": 277, "symmetry": "Ag", "allowed_in": "Raman", "gruneisen_parameter": 1.78, "slope_cm-1_per_GPa": 4.2, "kinetic_energy_and_motion": "Fe 66%, Ge 34%; stretches Fe–Ge"}, {"frequency_cm-1": 278, "symmetry": "B1u", "allowed_in": "infrared", "gruneisen_parameter": 1.81, "slope_cm-1_per_GPa": 4.3, "kinetic_energy_and_motion": "Fe 78%, Ge 22%; stretches Fe–Ge"}, {"frequency_cm-1": 281, "symmetry": "B2u", "allowed_in": "infrared", "gruneisen_parameter": 2.02, "slope_cm-1_per_GPa": 4.8, "kinetic_energy_and_motion": "Fe 54%, Ge 32%; stretches Fe–Ge"}, {"frequency_cm-1": 284, "symmetry": "B1u", "allowed_in": "infrared", "gruneisen_parameter": 1.57, "slope_cm-1_per_GPa": 3.8, "kinetic_energy_and_motion": "Fe 54%, Cu 23%, Ge 23%; stretches Fe–Ge"}, {"frequency_cm-1": 345, "symmetry": "B1u", "allowed_in": "infrared", "gruneisen_parameter": 1.58, "slope_cm-1_per_GPa": 4.6, "kinetic_energy_and_motion": "Fe 97%; stretches Fe–Ge"}], "bulk_modulus_GPa": 118, "percent_change_of_axes_for_1_percent_of_volume": {"a": 0.32, "b": 0.34, "c": 0.34}}, "ground_state": {"method": "r²SCAN", "program": "dft", "energy_above_hull_meV_per_atom": 52, "magnetic_order": "antiferromagnetic"}, "notes_on_the_results": {"notes": ["If it's really a metal, free electrons largely hide the infrared lines.", "A separate calculation of its harmonic spectrum, by frozen waves, found no imaginary mode at its own wavevectors.", "The remaining notes are on the crystal's structure and ground state.", "Against the structure on which the magnetic orders were first compared, the lowest one's relaxation strains the crystal by up to 2.6% and shifts atoms by up to 0.12 Å."]}, "run_times": {"this_property": ["r²SCAN relaxation in a fixed cell, 6 runs (20 atoms, 320 k-points, spin-polarised): from 58 s (2 steps) to 2.4 min (4 steps) on 16 vCPUs (AMD EPYC), summing to 8.9 min.", "r²SCAN finite-difference Γ-point phonons with their ground state, 3 runs (20 atoms, 320 k-points, spin-polarised): 44 to 52 min each on 16 vCPUs (AMD EPYC), summing to 2.4 h.", "Together these used 41 vCPU-hours."]}}